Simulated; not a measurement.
{"formula": "Ge2SiS4", "space_group": "P2_1/c", "property": "point defect", "of": {"defect": "S vacancy", "site": ["S", "4e", 0.2487, 0.5411, 0.4064]}, "method": {"name": "DD-RSH-CAM supercell at one k-point, with the atoms held where r²SCAN+rVV10 left them after a search in PBEsol, and corrected for its size", "program": "VASP 6.6.1, with our DFT code for the band gap and the permittivities, and pydefect 0.10.1 for the correction", "known_error": "Seven anion vacancies' levels were 0.2 eV from measured ones on average."}, "notes": ["Only the nearest neighbours are listed, so longer bonds may be left out.", "The remaining notes are on the crystal's structure and ground state.", "The gap in r²SCAN+rVV10 is typically 20 to 30% too narrow, by our tests."], "caution": "Some of these results are doubtful; see the notes after them.", "values": {"host_band_gap_eV": 3.39, "stable_charges": [2, 0], "further_charges_may_be_stable": true, "transition_levels": [{"charges": "+2/0", "above_valence_band_eV": 1.23, "below_conduction_band_eV": 2.16}]}, "structure": {"cell": {"a": 8.015, "b": 8.38, "c": 10.923, "beta": 117.37}, "sites": [["Ge", "4e", 0.0347, 0.1679, 0.2803], ["Ge", "4e", 0.4754, 0.747, 0.9026], ["Si", "4e", 0.1997, 0.7179, 0.5298], ["S", "4e", 0.0659, 0.1902, 0.6043], ["S", "4e", 0.1939, 0.6237, 0.7101], ["S", "4e", 0.2487, 0.5411, 0.4064], ["S", "4e", 0.4319, 0.6296, 0.0857]], "relaxed_in": "r²SCAN+rVV10", "starting_structure": "a guess, made by putting other elements into another crystal's structure, and relaxing or resizing it with learned potentials"}, "ground_state": {"method": "r²SCAN+rVV10", "program": "our DFT code", "energy_above_hull_meV_per_atom": 56, "magnetic_order": "none"}, "notes_on_the_results": {"notes": ["Charges from +2 to 0 were calculated, in a supercell of 56 atoms whose images lie 10.9 Å apart. There, at one mean-value k-point, away from Γ, VASP relaxed nine defect structures with PBEsol, and then, with r²SCAN+rVV10, the best at each charge that the defect held. A relaxation stops, often at its first step in the second functional, once it is predicted to gain under 4 meV more in the first or 8 meV in the second, and that gain is counted. One that runs out of steps may have up to 50 meV left. The size correction (after Kumagai and Oba) uses a static permittivity of 11.1 to 12.5 by axis. Of three sites it is on the one that is lowest at a charge of +2, by 0.17 and 0.36 eV in PBEsol. Its other charges were started only there, and on another site its levels may differ. Of the four sites that S has, only three were calculated.", "VASP then ran DD-RSH-CAM on three of the defect's structures and on the perfect cell, with the atoms held. Those are the states that were stable in r²SCAN or might become so, and the hybrid hasn't tested any other charge. The valence-band top is the perfect cell's highest level, moved by r²SCAN's step from its k-point to the true top, and the gap of 3.4 eV is DD-RSH-CAM's by our DFT code. DD-RSH-CAM's share of exact exchange falls from 100% at short range to 16% at long range, which is the inverse of the crystal's electronic permittivity, and is half way between at 0.4 Å.", "As the Fermi level rises through the gap, the defect's charge seems to go from +2 to 0. (+2/0) lies 1.23 eV above the valence-band top and 2.16 eV below the conduction-band bottom. It takes more than one electron at once (negative U), and there the charge +1 lies 0.57 eV higher. No negative state was found to be stable in the gap.", "Counting from the valence-band top, the study from r²SCAN+rVV10's energies, in HSE06's gap of 3.0 eV, has (+2/0) at 0.98 eV. That puts (+2/0) 2.06 eV below HSE06's conduction-band bottom.", "At a charge of +2, one Ge atom nearby moves 1.1 Å away from the site, and then has 3 S at 2.43 to 2.64 Å, while 2 other Ge atoms move 0.7 to 0.9 Å. At a charge of 0, its nearest Si (at first 2.16 Å away) moves about 0.15 Å outwards, and its 2 nearest Ge (at first 2.49 to 2.56 Å away) move by 0.3 to 0.7 Å inwards.", "No run was made at a negative charge, since the search stops where PBEsol shows no level of the defect's own for more electrons, so such a state isn't ruled out.", "The study in r²SCAN has these doubts, which the hybrid hasn't tested. A separate search, for the crystal's doping limits, found this defect lower, with a formation energy at the valence-band top of 3.74 eV at a charge of −1, 5.16 eV at −2 and 7.18 eV at −3, though perhaps on another site. So a stable charge or a level may be missing or wrong here."]}, "run_times": {"this_property": ["Our DFT code, r²SCAN DFPT permittivity and Born charges with their ground state (28 atoms, 24 k-points, further k-points of its own for the field's response): 54 s on 16 vCPUs (AMD EPYC).", "Our DFT code, RPA@r²SCAN dielectric matrix at one q-point with its ground state (28 atoms, 1 k-point, 2,718 empty bands, 100 eV screening cutoff): 83 s on 16 vCPUs (AMD EPYC).", "Our DFT code, DD-RSH-CAM single point (28 atoms, 20 k-points): 2.9 min on 32 vCPUs (AMD EPYC).", "Our DFT code, DD-RSH-CAM's screened stand-in single point with band energies (28 atoms, 20 k-points, bands at 3 k-points): 4.5 min on 32 vCPUs (AMD EPYC).", "Our DFT code, r²SCAN single point (28 atoms, 16 k-points): 12 s on 4 vCPUs (AMD EPYC).", "Our DFT code, r²SCAN single point (28 atoms, 60 k-points): 12 s on 16 vCPUs (AMD EPYC).", "Our DFT code, r²SCAN single point with band energies, 3 runs (28 atoms, 16 k-points): from 14 s (bands at 34 k-points) to 20 s (bands at 50 k-points) on 16 vCPUs (AMD EPYC), summing to 51 s.", "Our DFT code, HSE06 single point with band energies (28 atoms, 20 k-points, bands at 3 k-points): 3.9 min on 32 vCPUs (AMD EPYC).", "Our DFT code, r²SCAN single point with band energies (28 atoms, 30 k-points, bands at 4 k-points): 8 s on 16 vCPUs (AMD EPYC).", "Our DFT code, r²SCAN DFPT Γ-point phonons, permittivity and Born charges with their ground state (28 atoms, 24 k-points, further k-points of its own for the field's response): 1.9 min on 16 vCPUs (AMD EPYC).", "pydefect, finite-size charge corrections, 10 runs: 2 s each on 4 vCPUs, summing to 20 s.", "Its runs, timed or not, include those on the perfect crystal, and the semilocal search for the defect's structures."]}}